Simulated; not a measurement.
{"formula": "NiAlS2", "space_group": "I2_12_12_1", "property": "effective masses", "method": {"name": "r²SCAN without spin–orbit coupling or phonons, as the bare bands' conductivity masses, averaged over each edge's carriers at 300 K", "program": "The DFT code and BoltzTraP2 26.3.1", "known_error": "We have no test on magnets, whose masses depend strongly on the functional."}, "notes": ["A carrier's mass is the harmonic mean over directions.", "The distance to the next band is the least at one k-point, among the states within 0.1 eV of the edge.", "A density-of-states mass is that of one band with both spins which would hold as many carriers.", "The moments are held in their order, which a real crystal may have lost at 300 K. Another order, even of nearly the same energy, can halve or double a heavy mass.", "Coordinates of k are in the reciprocal axes of the conventional cell.", "The remaining notes are on the crystal's structure and ground state.", "r²SCAN's large moments can open a gap in a chalcogenide or pnictide of Fe, Co or Ni that is really a metal, as FeSe is, though a real gap may also be over twice as wide.", "r²SCAN can choose the wrong magnetic order, or give one to a crystal that really has none."], "caution": "Some of these results are doubtful; see the notes after them.", "structure": {"cell": {"a": 5.114, "b": 5.395, "c": 10.299}, "sites": [["Ni", "4c", 0, 0.25, 0.112], ["Al", "4c", 0, 0.25, 0.6289], ["S", "4a", 0.7606, 0, 0.25], ["S", "4b", 0.25, 0.9901, 0]], "relaxed_in": "r²SCAN", "starting_structure": "a calculated one from the Alexandria database"}, "values": {"electron_mass_mₑ": 2.7, "electron_masses_by_direction_mₑ": {"along a": 1.7, "along b": 3.0, "along c": 4.9}, "electron_density_of_states_mass_mₑ": 3.7, "effective_density_of_conduction_states_at_300_K_per_cm3": 1.8e+20, "conduction_bottom_at": "zone-boundary point k = (0, 0.5, 0.5)", "distance_to_the_next_conduction_band_of_its_spin_eV": 0.11, "distance_to_the_conduction_bottom_of_the_other_spin_eV": 1.28, "hole_mass_mₑ": 1.1, "hole_masses_by_direction_mₑ": {"along c": 0.91, "along b": 0.98, "along a": 1.7}, "hole_density_of_states_mass_mₑ": 0.67, "effective_density_of_valence_states_at_300_K_per_cm3": 1.4e+19, "valence_top_at": "Γ", "distance_to_the_next_valence_band_of_its_spin_eV": 0.67, "distance_to_the_valence_top_of_the_other_spin_eV": 0.66}, "ground_state": {"method": "r²SCAN", "program": "dft", "energy_above_hull_meV_per_atom": 52, "magnetic_order": "ferromagnetic"}, "notes_on_the_results": {"notes": ["HSE06 puts the conduction bottom at zone-boundary point k = (0, 0, 1), so the electrons' masses may differ from these.", "The gap of these bands, 0.19 eV, is well under HSE06's, 1.65, but HSE06 can overstate the gaps of such compounds, so either may be the nearer.", "The real crystal may be a metal, without these band edges.", "The remaining notes are on the crystal's structure and ground state.", "The crystal's relaxation began in space group I-42d with 8 atoms in the primitive cell, and didn't keep that symmetry."]}, "run_times": {"this_property": ["r²SCAN single point with band energies, 5 runs (8 atoms, 256 k-points, spin-polarised): from 14 s (bands at 102 k-points) to 30 s (bands at 320 k-points) on 16 vCPUs (AMD EPYC), summing to 1.9 min.", "BoltzTraP2, band interpolation and Boltzmann transport (8 atoms, 4 bands, 620 irreducible k-points): 8 s on 4 vCPUs (AMD EPYC).", "Together these used 30 vCPU-minutes."]}}